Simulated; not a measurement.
{"formula": "YNi3Cu2", "space_group": "P6/mmm", "property": "relaxed structure and formation energy", "method": {"name": "r²SCAN", "program": "dft", "known_error": "On alloys and other crystals with few anions or none in our tests, it missed measured formation enthalpies by 0.05 eV per atom and volumes by 1.5% on average. Its competing phases and elements may have used any of our builds. Put on one zero, their energies agreed within 0.13 meV per atom in nine of ten, but about one magnetic run in fifty ended in another state."}, "notes": ["A learned potential took the relaxation's first steps, and DFT finished it. No distortion of lower symmetry was looked for, except any that an order of spins or orbitals brings, so the crystal may be unstable against one.", "The hull is built from a list of measured and predicted phases of these elements, in the same method. Most of those were relaxed by a learned potential and then loosely by DFT, which in a few left the potential's cell as it was.", "In our tests the cohesive energies of 22 transition metals missed by 0.4 eV per atom on average, and a compound carries its elements' errors in proportion.", "The states at the Fermi level are averaged over about 0.1 eV.", "The formation energy is relative to hcp Y (ferromagnetic in r²SCAN, unlike the real metal; the moments lower that metal by about 40 meV per Y atom), ferromagnetic fcc Ni and fcc Cu.", "Our list of phases has no other structure of this formula, so none was compared."], "structure": {"cell": {"a": 4.91, "c": 3.92}, "sites": [["Y", "1a", 0, 0, 0], ["Ni", "3g", 0.5, 0, 0.5], ["Cu", "2c", "1/3", "2/3", 0]], "relaxed_in": "r²SCAN", "before_relaxation": {"source": "a calculated one from the Alexandria database", "space_group": "P6/mmm", "cell": {"a": 4.961, "c": 3.971}, "sites": [["Y", "1a", 0, 0, 0], ["Ni", "3g", 0.5, 0, 0.5], ["Cu", "2c", "1/3", "2/3", 0]]}}, "values": {"formation_energy_eV_per_atom": -0.253, "energy_above_hull_meV_per_atom": 6, "cohesive_energy_eV_per_atom": 4.56, "band_gap_eV": 0.0, "states_at_fermi_level_per_eV_per_atom": 0.65, "unenhanced_sommerfeld_coefficient_mJ_per_K2_per_mol_of_atoms": 1.53, "density_g_per_cm3": 7.95, "volume_Å3_per_atom": 13.64, "magnetic_order": "none", "dimensions_of_bonding": 3, "is_polar": false, "nearest_neighbours_Å": {"Ni–Cu": 2.42, "Y–Cu": 2.84}, "neighbours": {"Y": "6 Cu at 2.84 Å and 12 Ni at 3.14 Å", "Ni": "4 Cu at 2.42 Å, 4 Ni at 2.46 Å and 4 Y at 3.14 Å [icosahedron]", "Cu": "6 Ni at 2.42 Å, 3 Cu at 2.84 Å and 3 Y at 2.84 Å"}, "shortest_distances_of_other_pairs_Å": {"Y–Y": 3.92}, "lowest_mixture_of_other_formulas": [{"formula": "YNi2Cu3", "space_group": "P6/mmm", "share_of_atoms": 0.667, "formation_energy_eV_per_atom": -0.243, "structure_is_by_analogy": true}, {"formula": "YNi5", "space_group": "P6/mmm", "share_of_atoms": 0.333, "formation_energy_eV_per_atom": -0.292, "structure_is_from": "the Materials Project"}], "energy_above_that_mixture_meV_per_atom": 6}, "notes_on_the_results": {"notes": ["The relaxed crystal is itself among the listed phases, one built by analogy with a form of TbNi₃Cu₂.", "No lower state came from starting with parallel or opposed spins."]}, "run_times": {"relaxation_and_ground_state": ["The learned potential PET-OMat, first guess at the structure, which DFT may not use (6 atoms): 16 s on 4 vCPUs (AMD EPYC).", "r²SCAN single point, 11 runs: from 6 s (6 atoms, 441 k-points, light settings) to 32 s (12 atoms, 245 k-points, spin-polarised, light settings) on 4 vCPUs (AMD EPYC), summing to 2.2 min.", "r²SCAN single point, 2 runs (12 atoms, 288 k-points, spin-polarised, light settings): 16 to 19 s each on 16 vCPUs (AMD EPYC).", "r²SCAN relaxation (6 atoms, 640 k-points, 4 steps): 12 s on 4 vCPUs (AMD EPYC).", "r²SCAN relaxation (6 atoms, 1,300 k-points, 4 steps): 8 s on 16 vCPUs (AMD EPYC).", "r²SCAN single point with band energies (6 atoms, 640 k-points, bands at 234 k-points): 13 s on 4 vCPUs (AMD EPYC).", "Together these used 23 vCPU-minutes."]}}